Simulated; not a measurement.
{"formula": "Ni2RhP", "space_group": "Cmcm", "property": "plasma frequency and Fermi velocity", "method": {"name": "r²SCAN", "program": "The DFT code and BoltzTraP2 26.3.1", "known_error": "In our tests on 28 metals, its plasma frequencies missed the measured ones by 13% in the median and were mostly too high, most of all in the magnets Fe and FeSn, at 1.7 and 2.6 times the measured."}, "notes": ["BoltzTraP2 interpolated the bands from 964 irreducible k-points. The sums over the Fermi surface are at 300 K, without spin–orbit coupling. The plasma frequency is Drude's, unscreened. All electrons are taken to have one mean free path λ, which isn't calculated. Correlations that make electrons heavier are left out."], "structure": {"cell": {"a": 3.468, "b": 8.011, "c": 6.631}, "sites": [["Ni", "8f", 0, 0.1467, 0.0575], ["Rh", "4c", 0, 0.4426, 0.25], ["P", "4c", 0, 0.7372, 0.25]], "relaxed_in": "r²SCAN", "starting_structure": "a calculated one from the Alexandria database"}, "values": {"plasma_frequency_eV": 3.83, "rms_fermi_velocity_1e5_m_per_s": 3.22, "resistivity_times_mean_free_path_1e-16_ohm_m2": 11.3, "lowest_plasma_frequency_eV": 3.36, "highest_plasma_frequency_eV": 4.27, "resistivity_times_mean_free_path_along_best_axis_1e-16_ohm_m2": 9.53, "resistivity_times_mean_free_path_along_worst_axis_1e-16_ohm_m2": 15.4}, "ground_state": {"method": "r²SCAN", "program": "dft", "energy_above_hull_meV_per_atom": 49, "magnetic_order": "none"}, "notes_on_the_results": {"notes": ["The plasma frequency is 4.27 eV along b, 3.80 along c and 3.36 along a, with a root mean square of 3.83. On their own k-mesh, these sums have 0.62 states per eV and atom at the Fermi level.", "The resistivity times λ is 9.53 × 10⁻¹⁶ Ω m² along b, 10.5 along c and 15.4 along a, with a harmonic mean of 11.3."]}, "run_times": {"this_property": ["r²SCAN single point with band energies (8 atoms, 480 k-points, bands at 144 k-points): 14 s on 4 vCPUs (AMD EPYC).", "r²SCAN single point with band energies, 4 runs (8 atoms, 480 k-points): from 10 s (bands at 380 k-points) to 14 s (bands at 964 k-points) on 16 vCPUs (AMD EPYC), summing to 47 s.", "BoltzTraP2, band interpolation and Boltzmann transport, 3 runs (8 atoms, 8 bands): from 5 s (144 irreducible k-points) to 11 s (964 irreducible k-points) on 4 vCPUs (AMD EPYC), summing to 22 s.", "Together these used 15 vCPU-minutes."]}}